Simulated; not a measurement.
{"formula": "Re2C", "space_group": "P6_3/mmc", "property": "the elastic constants, and the bulk, shear and Young's moduli, in a hybrid", "method": {"name": "small strains in a hybrid, starting from the crystal as relaxed in PBE0", "program": "dft", "run_in": "PBE0", "as_run": ["The DFT code strained the relaxed crystal in PBE0. Its stresses are corrected for a coarse k-mesh by runs of r²SCAN. r²SCAN has next to no gap there, so a second coarse mesh checks that correction. With unscreened exchange a metal's shear constants may be further off."], "in_general": "The crystal is strained slightly along each independent direction, in the hybrid that relaxed it and its own magnetic order. Each cell's atoms are relaxed on a coarse k-mesh, and r²SCAN's change of stress on a fine one corrects for that, except in a magnetic or correlated insulator, or where a strain nearly closes r²SCAN's gap. The moduli are Hill's means at 0 K. The DFT code relaxes the crystal and each strained cell's atoms, and gives the stresses. Our own scripts combine them and fit the constants.", "caveats": ["Those differ slightly, which adds to the error of any difference between the runs, and can by itself fail a check."]}, "caution": "Some of these results are doubtful; see the notes after them.", "values": {"bulk_modulus_in_GPa": 452, "shear_modulus_in_GPa": 305, "Young's_modulus_in_GPa": 747}, "structure": {"cell": {"a": 2.836, "c": 9.785}, "sites": [["Re", "4f", "1/3", "2/3", 0.6082], ["C", "2c", "1/3", "2/3", 0.25]], "relaxed_in": "PBE0", "starting_structure": "a calculated one from the Materials Project"}, "notes_on_the_results": {"notes": ["The DFT code strained the relaxed crystal in PBE0. Its stresses are corrected for a coarse k-mesh by runs of r²SCAN. r²SCAN has next to no gap there, so a second coarse mesh checks that correction. With unscreened exchange a metal's shear constants may be further off.", "Elastic constants in GPa (atoms relaxed under strains of about 2%, x along a and y in the plane of a and b): C₁₁ = 814, C₁₂ = 251, C₁₃ = 222, C₃₃ = 1066, C₄₄ = 294.", "A polycrystal, by Hill's mean: bulk modulus 452 GPa, shear modulus 305 GPa, Young's modulus 747 GPa, Poisson's ratio 0.22.", "With 300 k-points on the coarse mesh in place of 243, the bulk and shear moduli are 451 and 309 GPa, and single strains' stiffnesses move by up to 5%.", "Held at PBE0's lattice and not its own, and with its atoms relaxed, r²SCAN gives a bulk modulus of 452 GPa and a shear modulus of 293 GPa."], "on_the_method": {"caveats": ["With 300 k-points on the coarse mesh in place of 243, the bulk and shear moduli are 451 and 309 GPa, and single strains' stiffnesses move by up to 5%."]}}, "run_times": {"this_calculation": ["r²SCAN relaxation in a fixed cell for the elastic constants, 5 runs (6 atoms, 4,032 k-points): from 8 s (3 steps) to 91 s (5 steps) on 16 vCPUs, summing to 3.2 min.", "PBE0 relaxation in a fixed cell for the elastic constants, 4 runs (6 atoms, 243 k-points): from 29 s (3 steps) to 3.2 min (5 steps) on 16 vCPUs (AMD EPYC), summing to 5.4 min.", "r²SCAN single point for the elastic constants, 8 runs (6 atoms): from 4 s (243 k-points) to 8 s (300 k-points) on 4 vCPUs (AMD EPYC), summing to 46 s.", "r²SCAN single point for the elastic constants, 2 runs (6 atoms, 4,032 k-points): 7 to 10 s each on 4 vCPUs (AMD EPYC).", "r²SCAN single point for the elastic constants, 2 runs (6 atoms, 4,032 k-points): 8 to 16 s each on 16 vCPUs.", "PBE0 single point for the elastic constants, 4 runs (6 atoms, 300 k-points): 29 to 38 s each on 16 vCPUs, summing to 2.3 min.", "Together these used 3.1 vCPU-hours."]}}